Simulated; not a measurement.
{"conductor": "W (bcc)", "boundary": "Σ9 (114)[1-10] symmetric tilt boundary", "disorientation_deg": 38.9, "guest": "Ti", "series": ["The resistance that guests add to the Σ9 (114)[1-10] symmetric tilt boundary of W (bcc)", "The resistance that Ti adds to conductors' grain boundaries"], "method": "Landauer transmission at zero bias between two semi-infinite perfect crystals, from plane-wave PAW DFT in our DFT code, in r²SCAN, PBEsol, LAK (the meta-GGA of Lebeda, Aschebrock and Kümmel) and PBEsol+SOC (with spin–orbit coupling), all on one structure. The junction's potential comes from a slab of 65 atoms, with about 15 Å or more of each crystal, k-points that span 38 Å or more, a Gaussian smearing of 0.1 eV and no search for lower electronic states. Each crystal's potential comes from a bulk run of its own. The plane waves fade out smoothly around 360 eV in r²SCAN, 330 eV in PBEsol, 570 eV in LAK and 330 eV in PBEsol+SOC. The conductance per area, G, is averaged over the electrons' energies at 300 K, with the atoms at rest, and is summed over 1,615 inequivalent k-points in r²SCAN, which the program refined. With G₁ and G₂ the perfect crystals' ballistic conductances, the specific resistance is 1/G − (1/G₁ + 1/G₂)/2, a formula that takes the arriving electrons' directions to be randomised. 1 fΩ m² is 10⁻¹⁵ Ω m². Those sizes and methods are of the cell with 4.69 guests per nm². The clean boundary has the same cutoffs, in its own repeat.", "structure_found_by": "The clean boundary is flat, ordered and at 0 K. 4,197 trials on interatomic potentials, ranked by the learned potential PET-MAD, proposed its forms. r²SCAN relaxed the best in a periodic bicrystal, whose boundaries are about 13 Å apart, and this is the lowest that ended soundly, or the simplest that ties with it. It was then set between two perfect crystals at r²SCAN's lattice, which were held at the offset of that bicrystal's grains, and r²SCAN relaxed the 19 Å between them again, in a slab with about 7 Å or more of each. At 1.17 guests per nm², a learned potential proposed the guest's sites, r²SCAN relaxed 7 of them, and the lowest sound one was taken. Each denser cell starts from that site in a smaller repeat, with no new search, so it needn't be the lowest form at its coverage, and whether it would form wasn't calculated. Every cell was relaxed as a bicrystal with guests at one of its two boundaries, whose grains could part and slide, and then between perfect crystals as the clean one was. The guests are an ordered array, and not a random one. The dilute guest had no moment over 0.1 μB, so no cell has spin.", "tests": "On 15 ordered grain boundaries in 11 conductors, 25 Å of each crystal in the slab changed the resistance by at most 0.5%. Relaxing a region about 10 Å thicker around each of those boundaries changed its resistance by at most 2%. As a second code, SIESTA with TBtrans repeated 200 of our smaller ordered boundaries in PBEsol, on the same structures and by the same formula. Of those, 95 had a guest, and 183 were drawn at random. It gave no result on 2 more. Our DFT code's whole resistance differed from SIESTA's by a median 1.3%, and by at most 20%. In seven null tests, in which the guest was the host's own atom in a shaken supercell, the resistance came within 1.5% of the clean boundary's, and our margin for a real change is twice that. Without the refined run, what the guests add in the main method moved by a median 0.2% of the clean boundary's resistance, and by at most 3%, in 51 cells of 19 cases. A null test at copper's coherent twin was then 3.6% off, so without that run the margin is 7% at a boundary that reflects under a tenth.", "lab_check": "We found no usable measurement of what a known amount of an impurity adds to a boundary's resistance. On elemental metals' clean boundaries this method missed its lab check, as in earlier studies, since real polycrystals resisted up to several times as much.", "the_dilute_site": {"about": "In r²SCAN, PBEsol and RPBE, on r²SCAN's structures, scaled to each method's lattice, at a fixed length and at 0 K. A negative energy favours the boundary over the guest's lowest site in the bulk. In 20 tests, twice the area moved such an energy by about 0.04 eV on average (3 to 6% of the mean size), and by 0.2 eV at most. The lab check above isn't of these energies.", "sort": "in place of W", "distance_from_the_boundary's_plane_A": 0.12, "segregation_energy_eV": {"r²SCAN": -0.48, "PBEsol": -0.37, "RPBE": -0.44}}, "by_coverage": [{"guests_per_nm2": 1.17, "guests'_spacing_along_their_rows_and_between_those_A": [9.0, 9.5], "doubts": ["Some of these results are doubtful; see the notes after them."], "results": {"r²SCAN": {"specific_resistance_fOhm_m2": 1.32, "conductance_per_fOhm_m2": 0.4039, "perfect_crystal's_ballistic_conductance_per_fOhm_m2": 0.869, "percent_of_channels_reflected": 53.5, "program's_estimate_of_the_k_sum's_error_in_the_conductance_percent": 0.9}, "PBEsol": {"specific_resistance_fOhm_m2": 1.22, "conductance_per_fOhm_m2": 0.4403, "perfect_crystal's_ballistic_conductance_per_fOhm_m2": 0.953, "percent_of_channels_reflected": 53.8, "program's_estimate_of_the_k_sum's_error_in_the_conductance_percent": 0.8}, "LAK": {"specific_resistance_fOhm_m2": 1.56, "conductance_per_fOhm_m2": 0.3495, "perfect_crystal's_ballistic_conductance_per_fOhm_m2": 0.766, "percent_of_channels_reflected": 54.4, "program's_estimate_of_the_k_sum's_error_in_the_conductance_percent": 0.7}, "PBEsol+SOC": {"specific_resistance_fOhm_m2": 1.55, "conductance_per_fOhm_m2": 0.3583, "perfect_crystal's_ballistic_conductance_per_fOhm_m2": 0.807, "percent_of_channels_reflected": 55.6, "program's_estimate_of_the_k_sum's_error_in_the_conductance_percent": 1.0}}, "clean_boundary's_specific_resistance_fOhm_m2": {"r²SCAN": 1.32, "PBEsol": 1.22, "LAK": 1.54, "PBEsol+SOC": 1.6}, "added_resistance_fOhm_m2": {"r²SCAN": 0.0, "PBEsol": 0.0, "LAK": 0.01, "PBEsol+SOC": -0.04}, "added_as_percent_of_the_clean": {"r²SCAN": 0, "PBEsol": 0, "LAK": 1, "PBEsol+SOC": -3}, "agreement": "The change is within our margin of 3% in every method.", "in_r²SCAN": {"guest's_neighbours_within_1.25_times_its_shortest_bonds_A": {"W": [2.71, 2.96, 3.06, 3.06, 3.06, 3.08, 3.08, 3.15, 3.15, 3.16, 3.21, 3.35, 3.35, 3.36, 3.36]}, "widening_over_the_clean_boundary_A": 0.01, "grains'_slide_from_the_start_A": 0.01, "largest_change_in_a_distance_under_3.5_A_from_the_start_A": 0.02, "guest's_Bader_charge_e": 1.39}, "notes_on_the_results": {"doubts": ["In r²SCAN and PBEsol and LAK and PBEsol+SOC this cell or the clean one lacks the second, refined self-consistent run, so their difference is less sure.", "In the transmission's longer slab r²SCAN leaves a force of 0.12 eV/Å on a relaxed atom."]}}, {"guests_per_nm2": 2.35, "guests'_spacing_along_their_rows_and_between_those_A": [5.3, 8.1], "doubts": ["Some of these results are doubtful; see the notes after them."], "results": {"r²SCAN": {"specific_resistance_fOhm_m2": 1.29, "conductance_per_fOhm_m2": 0.4107, "perfect_crystal's_ballistic_conductance_per_fOhm_m2": 0.87, "percent_of_channels_reflected": 52.8, "program's_estimate_of_the_k_sum's_error_in_the_conductance_percent": 0.6}, "PBEsol": {"specific_resistance_fOhm_m2": 1.19, "conductance_per_fOhm_m2": 0.4469, "perfect_crystal's_ballistic_conductance_per_fOhm_m2": 0.952, "percent_of_channels_reflected": 53.0, "program's_estimate_of_the_k_sum's_error_in_the_conductance_percent": 0.7}, "LAK": {"specific_resistance_fOhm_m2": 1.5, "conductance_per_fOhm_m2": 0.3561, "perfect_crystal's_ballistic_conductance_per_fOhm_m2": 0.765, "percent_of_channels_reflected": 53.4, "program's_estimate_of_the_k_sum's_error_in_the_conductance_percent": 0.6}, "PBEsol+SOC": {"specific_resistance_fOhm_m2": 1.51, "conductance_per_fOhm_m2": 0.3635, "perfect_crystal's_ballistic_conductance_per_fOhm_m2": 0.807, "percent_of_channels_reflected": 55.0, "program's_estimate_of_the_k_sum's_error_in_the_conductance_percent": 0.9}}, "clean_boundary's_specific_resistance_fOhm_m2": {"r²SCAN": 1.32, "PBEsol": 1.22, "LAK": 1.54, "PBEsol+SOC": 1.6}, "added_resistance_fOhm_m2": {"r²SCAN": -0.04, "PBEsol": -0.04, "LAK": -0.04, "PBEsol+SOC": -0.08}, "added_as_percent_of_the_clean": {"r²SCAN": -3, "PBEsol": -3, "LAK": -3, "PBEsol+SOC": -5}, "agreement": "The change is within our margin of 3% in some of the methods.", "in_r²SCAN": {"guest's_neighbours_within_1.25_times_its_shortest_bonds_A": {"W": [2.71, 2.97, 3.03, 3.03, 3.07, 3.08, 3.09, 3.13, 3.14, 3.19, 3.2, 3.36, 3.36, 3.36, 3.36]}, "widening_over_the_clean_boundary_A": 0.01, "grains'_slide_from_the_start_A": 0.04, "largest_change_in_a_distance_under_3.5_A_from_the_start_A": 0.07, "guest's_Bader_charge_e": 1.39}, "notes_on_the_results": {"doubts": ["In r²SCAN and PBEsol and LAK and PBEsol+SOC this cell or the clean one lacks the second, refined self-consistent run, so their difference is less sure.", "In the transmission's longer slab r²SCAN leaves a force of 0.11 eV/Å on a relaxed atom."]}}, {"guests_per_nm2": 4.69, "guests'_spacing_along_their_rows_and_between_those_A": [4.5, 4.8], "doubts": ["Some of these results are doubtful; see the notes after them."], "results": {"r²SCAN": {"specific_resistance_fOhm_m2": 1.34, "conductance_per_fOhm_m2": 0.4009, "perfect_crystal's_ballistic_conductance_per_fOhm_m2": 0.869, "percent_of_channels_reflected": 53.9, "program's_estimate_of_the_k_sum's_error_in_the_conductance_percent": 0.7}, "PBEsol": {"specific_resistance_fOhm_m2": 1.23, "conductance_per_fOhm_m2": 0.4381, "perfect_crystal's_ballistic_conductance_per_fOhm_m2": 0.952, "percent_of_channels_reflected": 54.0, "program's_estimate_of_the_k_sum's_error_in_the_conductance_percent": 0.7}, "LAK": {"specific_resistance_fOhm_m2": 1.51, "conductance_per_fOhm_m2": 0.3549, "perfect_crystal's_ballistic_conductance_per_fOhm_m2": 0.765, "percent_of_channels_reflected": 53.6, "program's_estimate_of_the_k_sum's_error_in_the_conductance_percent": 0.6}, "PBEsol+SOC": {"specific_resistance_fOhm_m2": 1.56, "conductance_per_fOhm_m2": 0.358, "perfect_crystal's_ballistic_conductance_per_fOhm_m2": 0.808, "percent_of_channels_reflected": 55.7, "program's_estimate_of_the_k_sum's_error_in_the_conductance_percent": 0.8}}, "clean_boundary's_specific_resistance_fOhm_m2": {"r²SCAN": 1.32, "PBEsol": 1.22, "LAK": 1.54, "PBEsol+SOC": 1.6}, "added_resistance_fOhm_m2": {"r²SCAN": 0.02, "PBEsol": 0.01, "LAK": -0.03, "PBEsol+SOC": -0.04}, "added_as_percent_of_the_clean": {"r²SCAN": 2, "PBEsol": 1, "LAK": -2, "PBEsol+SOC": -3}, "agreement": "The change is within our margin of 3% in every method.", "in_r²SCAN": {"guest's_neighbours_within_1.25_times_its_shortest_bonds_A": {"W": [2.72, 2.99, 2.99, 3.03, 3.03, 3.11, 3.11, 3.11, 3.11, 3.21, 3.21, 3.37, 3.37, 3.37, 3.37]}, "widening_over_the_clean_boundary_A": 0.02, "grains'_slide_from_the_start_A": 0.08, "largest_change_in_a_distance_under_3.5_A_from_the_start_A": 0.08, "guest's_Bader_charge_e": 1.39}, "notes_on_the_results": {"doubts": ["In r²SCAN and PBEsol and LAK and PBEsol+SOC this cell or the clean one lacks the second, refined self-consistent run, so their difference is less sure.", "In the transmission's longer slab r²SCAN leaves a force of 0.11 eV/Å on a relaxed atom."]}}], "the_boundary": {"about": "In r²SCAN, for the clean boundary in the periodic bicrystal. A bond joins atoms within 3.83 Å. An atom is disturbed if its neighbours lie, as a root mean square, over a tenth of the shortest bond from their places in either grain.", "lattice_constants_A": [3.169, 3.169, 3.169], "energy_J_m2": 2.654, "excess_volume_A3_per_A2": 0.35, "repeat's_area_A2": 21.3, "the_boundary's_plane_is": "no mirror or glide plane", "disturbed_atoms_per_nm2": 28.2, "net_bonds_missing_per_nm2": 14.1, "shortest_distances_A": {"bicrystal": {"W–W": 2.59}, "bulk": {"W–W": 2.74}}}, "structure_at_4.69_guests_per_nm2": {"guest's_place_among_the_atoms_between_counted_from_0": 13, "repeat_in_the_plane_A": [[4.4816, 0.0, 0.0], [-2.2408, 4.7535, 0.0]], "lower_crystal": {"fills_the_heights_below_A": 3.233, "vectors_A": [[-4.4816, 0.0, 0.0], [-2.2408, -4.7535, 0.0], [2.2408, 2.1127, 0.7469]], "atoms_A": [["W", 1.119, 2.423, 6.595]]}, "atoms_between_A": [["W", 1.119, 3.478, 3.605], ["W", 1.119, 0.836, 4.352], ["W", -1.122, 2.952, 5.1], ["W", 3.36, 0.315, 5.844], ["W", 1.119, 2.423, 6.605], ["W", -1.122, 4.539, 7.34], ["W", 3.36, 1.902, 8.087], ["W", 1.119, 4.018, 8.817], ["W", 1.119, 1.353, 9.597], ["W", -1.122, 3.483, 10.335], ["W", 3.359, 0.794, 11.036], ["W", 1.119, 2.962, 11.747], ["W", 3.359, 2.342, 13.133], ["Ti", 1.118, 0.309, 13.132], ["W", 1.118, 2.963, 14.519], ["W", 3.359, 0.794, 15.231], ["W", -1.123, 3.483, 15.932], ["W", 1.118, 1.353, 16.666], ["W", 1.118, 4.02, 17.45], ["W", 3.359, 1.904, 18.178], ["W", -1.123, 4.542, 18.927], ["W", 1.118, 2.425, 19.657], ["W", 3.359, 0.315, 20.424], ["W", -1.123, 2.954, 21.165], ["W", 1.118, 0.84, 21.915]], "upper_crystal": {"fills_the_heights_above_A": 22.282, "vectors_A": [[4.4816, 0.0, 0.0], [2.2408, 4.7535, 0.0], [-2.2408, -2.1127, 0.7469]], "atoms_A": [["W", 1.118, 2.425, 19.668]]}}, "run_times": ["r²SCAN relaxation between two leads, in our DFT code, 2 runs (43 atoms): 42 to 161 s each on 16 vCPUs (AMD EPYC, Intel Xeon).", "r²SCAN relaxation of a bicrystal and its third vector, in our DFT code, 2 runs (136 atoms): 104 to 289 s each on 32 vCPUs (AMD EPYC, Intel Xeon).", "r²SCAN relaxation between two leads, in our DFT code, 2 runs (86 to 172 atoms): 137 to 330 s each on 32 vCPUs (Intel Xeon).", "r²SCAN transmission in our DFT code, 2 runs (130 to 260 atoms): 4,176 to 12,753 s each on 32 vCPUs (Intel Xeon).", "PBEsol transmission in our DFT code, 2 runs (130 to 260 atoms): 2,354 to 8,414 s each on 32 vCPUs (AMD EPYC).", "LAK transmission in our DFT code, in which at least one calculation stopped for want of memory (260 atoms): 496 s on 32 vCPUs (AMD EPYC).", "LAK transmission in our DFT code (260 atoms): 749 s on one H100.", "PBEsol+SOC transmission in our DFT code, 2 runs (130 to 260 atoms): 931 to 2,851 s each on one H100.", "r²SCAN transmission in our DFT code, 2 runs (65 atoms): 1,056 to 2,449 s each on 16 vCPUs (AMD EPYC, Intel Xeon).", "PBEsol transmission in our DFT code, 2 runs (65 atoms): 1,650 to 2,283 s each on 16 vCPUs (AMD EPYC, Intel Xeon Platinum 8375C).", "LAK transmission in our DFT code, 2 runs (65 atoms): 1,967 to 3,720 s each on 16 vCPUs (Intel Xeon).", "PBEsol+SOC transmission in our DFT code, 2 runs (65 atoms): 4,311 to 4,596 s each on 32 vCPUs (AMD EPYC, Intel Xeon).", "r²SCAN relaxation of a bicrystal and its third vector, in our DFT code, 4 runs (34 to 68 atoms): 53 to 110 s each on 16 vCPUs (AMD EPYC, Intel Xeon, Intel Xeon 6975P-C).", "LAK transmission in our DFT code (130 atoms): 2,587 s on 32 vCPUs (AMD EPYC)."]}